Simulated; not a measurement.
{"formula": "NaBa2ReO6", "space_group": "Fm-3m", "property": "spin–orbit splittings at the band edges", "method": {"name": "r²SCAN with spin–orbit coupling", "program": "dft", "known_error": "In our tests on 11 semiconductors with no atom heavier than tellurium, r²SCAN's split-off energies were typically 5% under the measured ones (in Carrier and Wei, arXiv:cond-mat/0403409), while its gaps are usually too narrow, and its spin splittings have had only one test against measurement (Sakano et al., arXiv:1205.3005)."}, "notes": ["The bands, and so the gap, were made self-consistent with spin–orbit coupling, with no atom moved.", "The crystal has an inversion, which with time reversal keeps every level twofold, so no band's spins are split.", "The remaining notes are on the crystal's structure and ground state.", "The gap in r²SCAN is typically 20 to 30% too narrow, by our tests."], "caution": "Some of these results are doubtful; see the notes after them.", "values": {"r²SCAN_gap_without_the_coupling_eV": 2.36, "r²SCAN_gap_with_the_coupling_eV": 2.33, "valence_top_at": "Γ", "conduction_bottom_at": "X", "valence_spin_splitting_meV": 0, "valence_spin_splitting_coefficient_α_eV_Å": 0, "conduction_spin_splitting_meV": 0, "conduction_spin_splitting_coefficient_α_eV_Å": 0}, "structure": {"cell": {"a": 8.296}, "sites": [["Na", "4a", 0, 0, 0], ["Ba", "8c", 0.25, 0.25, 0.25], ["Re", "4b", 0.5, 0.5, 0.5], ["O", "24e", 0.274, 0, 0]], "relaxed_in": "r²SCAN", "starting_structure": "a measured one from the Crystallography Open Database"}, "ground_state": {"method": "r²SCAN", "program": "dft", "energy_above_hull_meV_per_atom": 0, "magnetic_order": "none"}, "notes_on_the_results": {"notes": ["Without the coupling, the valence edge at Γ is a threefold level. With it, the second pair of levels there lies under 1 meV lower than the first, and the third 18 meV lower. The closest fit to one threefold level has a split-off energy of 18 meV. That doesn't count as a value, since without the coupling another level lies 415 meV lower, and the coupling here may be strong enough to mingle the two.", "Without the coupling, the conduction edge isn't a threefold level that lies clear of the other bands, so it gets no split-off energy."]}, "run_times": {"this_property": ["r²SCAN+SOC single point with band energies (10 atoms, 4×4×4 k-mesh, with a search for the band edges over many further k-points): 6 s on 16 vCPUs (AMD EPYC)."]}}